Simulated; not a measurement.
{"formula": "Sc2MgIr4In", "space_group": "P4/mmm", "property": "optical response and colour of a metal", "method": {"name": "r²SCAN", "program": "dft", "known_error": "In our tests on 21 metals, its reflectance near 633 nm missed the measured one by 4 percentage points in the median, but by 19 to 28 in copper, TiN and AuAl₂, and in an earlier test by 38 in VN."}, "notes": ["The spectrum is that of independent particles, without local fields or spin–orbit coupling. The free electrons' damping isn't calculated, but taken as 0.1 eV. The transitions between bands are smeared by 0.1 eV, and their lifetimes, which would smooth peaks and dips, are left out.", "A reflectance is a flat surface's at normal incidence, and the colour is that of its mirror reflection in daylight. They and ε are means over polarisations. The film is free-standing and has that mean ε, and the sunlight is AM1.5G. The sphere is far smaller than the wavelength, and a value for a range is a mean over photon energy.", "The lowest plasmon is taken as the first energy at which ε₁ rises through zero with an ε₂ under 2, or under 5 if that zero is sharp. The strongest peak of energy loss can lie far higher. Over 8 eV ε₁ often grazes zero, so the plasmon can be many eV wide, and another zero could have counted. Its energy hasn't been tested against measurement."], "structure": {"cell": {"a": 4.501, "c": 6.36}, "sites": [["Sc", "1a", 0, 0, 0], ["Sc", "1d", 0.5, 0.5, 0.5], ["Mg", "1b", 0, 0, 0.5], ["Ir", "4i", 0, 0.5, 0.2551], ["In", "1c", 0.5, 0.5, 0]], "relaxed_in": "r²SCAN", "starting_structure": "a calculated one from the Open Quantum Materials Database"}, "values": {"unscreened_plasma_energy_of_free_electrons_eV": 5.31, "polarisation_of_plasmon_and_onset": "none, as they are those of the mean ε", "lowest_plasmon_eV": 13.24, "interband_onset_eV": null, "reflectance_percent": {"450 nm": 44, "550 nm": 53, "633 nm": 64, "650 nm": 65}, "permittivity_at_633_nm": {"ε1": -9.5, "ε2": 20}, "interband_ε2": {"0.5 eV": 16, "0.75 eV": 8.7, "1 eV": 19, "1.25 eV": 37, "1.5 eV": 34, "2 eV": 18, "3 eV": 10, "5 eV": 13}, "plasmonic_quality_−ε1/ε2_at_633_nm": 0.49, "colour_CIELAB": {"L*": 79, "a*": 8, "b*": 11, "C*": 14}, "sunlight_absorbed_by_an_opaque_piece_percent": 41, "daylight_through_a_10_nm_film_percent": 33, "width_of_hyperbolic_range_eV": 0.0, "absorption_of_a_small_sphere_in_water_um2_per_um3": {"400 to 700 nm": 19, "700 to 1350 nm": 4.3}, "mean_interband_ε2_from_800_to_2500_nm": 23}, "ground_state": {"method": "r²SCAN", "program": "dft", "energy_above_hull_meV_per_atom": 1, "magnetic_order": "none"}, "notes_on_the_results": {"notes": ["The mean ε₁ first rises through zero at 0.91 eV, but with an ε₂ of 18 that is too damped to count as a plasmon. The lowest zero that is sharp, or has little loss, is the plasmon at 13.24 eV.", "Up to 8 eV, the mean ε₂ of the transitions between bands has local peaks of 38 at 1.4 eV and 15 at 4.5 eV. It is already over 1 at 0.3 eV, the lowest energy that is looked at, so no onset is given. A clear window, in which it stays under 1 just above the plasmon, is looked for only where the plasmon lies under 5 eV.", "Between 0.5 and 5 eV, a small sphere of it in water absorbs with its most prominent peak at 3.12 eV, where its cross-section for each volume is 27 μm² per μm³ and ε is 1.4 + 10i for the polarisation that absorbs most. By 5 eV that cross-section has risen further, to 40. The sphere's plasmon needs ε₁ near −3.5 and a small ε₂.", "From 4.59 eV to 4.71 eV, ε₁ is negative for one polarisation and positive for another, and that is the widest of several such stretches. But to count as hyperbolic it has to be larger in size than ε₂ in both, and no such range is 0.05 eV wide. Within that stretch it comes nearest at 4.66 eV, where ε is 0.96 + 15i across c and −0.94 + 15i along c."]}, "run_times": {"this_property": ["r²SCAN single point with independent-particle optics (8 atoms, 490 k-points, 245-point k-mesh for the optics, 127 bands, k·p interpolation between the k-points): 65 s on 4 vCPUs (AMD EPYC)."]}}